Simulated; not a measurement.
{"formula": "YbC2", "space_group": "I4/mmm", "property": "a calculation that gave no result", "of": {"calculation": "the Raman spectrum"}, "method": {"name": "the Raman spectrum, for the crystal as relaxed in r²SCAN", "program": "dft"}, "notes": ["The remaining notes are on the crystal's structure and ground state.", "r²SCAN binds trivalent Yb too weakly, by about 0.6 eV for each Yb atom beyond its usual error, and divalent YbCl₂ by 0.4, in our tests against measurement. It also puts Yb's filled 4f levels too high, which narrows the gap of a compound of divalent Yb or closes it."], "caution": "The crystal's structure or ground state is in some doubt; see the notes after the results.", "structure": {"cell": {"a": 3.682, "c": 6.177}, "sites": [["Yb", "2a", 0, 0, 0], ["C", "4e", 0, 0, 0.397]], "relaxed_in": "r²SCAN", "starting_structure": "a calculated one from the Materials Project"}, "ground_state": {"method": "r²SCAN", "program": "dft", "energy_above_hull_meV_per_atom": 3, "magnetic_order": "ferromagnetic", "kind_of_order_is_decided_in_this_method": false}, "notes_on_the_results": {"notes": ["The electrons changed their state as the atoms were moved, so the forces give no frequencies.", "The remaining notes are on the crystal's structure and ground state.", "The magnetic order is undecided, since the lowest states are too close to rank with confidence. DFT often gives a metal weak moments that the real one lacks, so this one's may not be real.", "Spin–orbit coupling takes the ground state's density of states at the Fermi level from 1.06 to 1.80 per eV per atom. So large a change may come from a sharp peak, and is then unreliable.", "Spin–orbit coupling takes the ground state's largest spin moment from 0.28 to 0.17 μB."]}, "run_times": {"this_calculation": ["r²SCAN finite-difference Γ-point phonons with their ground state, stopped by an error (3 atoms, 5,488 k-points, spin-polarised): 19 min on 16 vCPUs (Intel Xeon)."]}}